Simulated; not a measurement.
{"formula": "Sr5InGa5", "space_group": "P-6m2", "property": "electric field gradients and quadrupole couplings", "method": {"name": "r²SCAN", "program": "dft", "known_error": "In our tests on 74 crystals, 83 quadrupole couplings of various elements lay typically 10% from the measured ones, and within 25% four times in five, though small ones can be far off."}, "notes": ["The gradients are for atoms at rest. Vzz is the tensor's principal value of largest size. A coupling is the size of eQVzz/h, for the isotope's tabulated quadrupole moment Q (Stone, IAEA, INDC(NDS)-0833, 2021). A site's number counts its element's sites in the structure's order.", "Spin–orbit coupling is left out, which can move the gradients at and beside In. In our tests it moved some heavy elements' by next to nothing, and Bi's in Bi₂Se₃ by over half."], "caution": "Some of these results are doubtful; see the notes after them.", "values": {"sites": {"Sr1": {"Vzz_1e21_V_per_m2": -2.0, "asymmetry": 0.0, "isotope": "87Sr", "quadrupole_coupling_size_MHz": 14.7, "highest_NQR_line_MHz": 2.45}, "Sr2": {"Vzz_1e21_V_per_m2": 0.6, "asymmetry": 0.0, "isotope": "87Sr", "quadrupole_coupling_size_MHz": 4.41, "highest_NQR_line_MHz": 0.735}, "Sr3": {"Vzz_1e21_V_per_m2": -1.88, "asymmetry": 0.0, "isotope": "87Sr", "quadrupole_coupling_size_MHz": 13.9, "highest_NQR_line_MHz": 2.31}, "In": {"Vzz_1e21_V_per_m2": 2.68, "asymmetry": 0.0, "isotope": "115In", "quadrupole_coupling_size_MHz": 50.1, "highest_NQR_line_MHz": 8.35}, "Ga1": {"Vzz_1e21_V_per_m2": -1.32, "asymmetry": 0.0, "Vzz_axis": "along c", "isotope": "69Ga", "quadrupole_coupling_size_MHz": 5.48, "highest_NQR_line_MHz": 2.74}, "Ga2": {"Vzz_1e21_V_per_m2": 3.25, "asymmetry": 0.95, "Vzz_axis": "at right angles to c", "isotope": "69Ga", "quadrupole_coupling_size_MHz": 13.4, "highest_NQR_line_MHz": 7.66}}}, "structure": {"cell": {"a": 5.81, "c": 10.538}, "sites": [["Sr", "1a", 0, 0, 0], ["Sr", "2h", "1/3", "2/3", 0.3314], ["Sr", "2i", "2/3", "1/3", 0.1981], ["In", "1c", "1/3", "2/3", 0], ["Ga", "2g", 0, 0, 0.3119], ["Ga", "3k", 0.8228, 0.1772, 0.5]], "relaxed_in": "r²SCAN", "starting_structure": "a calculated one from the Alexandria database"}, "ground_state": {"method": "r²SCAN", "program": "dft", "energy_above_hull_meV_per_atom": 49, "magnetic_order": "none"}, "notes_on_the_results": {"notes": ["At Ga1, a coarser mesh of k-points changes the gradient by 18%.", "At Ga2, a coarser mesh of k-points changes the gradient by 6%.", "By Löwdin's projections, Ga1's p orbital along the axis of Vzz holds 0.77 electrons, and the two across it 0.74 each on average; Ga2's p orbital along the axis of Vzz holds 0.62 electrons, and the two across it 0.76 each on average. These counts move charge from anions to cations, so they compare only between sites with like neighbours, and to about 0.03 electron. In our tests an imbalance of under 0.2 electron followed the gradient poorly.", "At Sr1, Sr2, Sr3 and In, a coarser mesh of k-points may change the gradient by up to a quarter, or by 0.04 × 10²¹ V/m² where it is small.", "Where the asymmetry is near 1, Vzz's sign and axis say little."]}, "run_times": {"this_property": ["r²SCAN single point with electric field gradients (11 atoms, 726 k-points): 17 s on 16 vCPUs (AMD EPYC).", "r²SCAN single point with electric field gradients (11 atoms, 405 k-points): 33 s on 4 vCPUs (AMD EPYC).", "r²SCAN single point (11 atoms, 405 k-points): 42 s on 4 vCPUs (AMD EPYC).", "Together these used 9.5 vCPU-minutes."]}}